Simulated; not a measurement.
{"formula": "MnAu5", "space_group": "Cmmm", "property": "relaxed structure and formation energy", "method": {"name": "r²SCAN", "program": "dft", "known_error": "On magnetic metals in our tests, it missed measured formation enthalpies by 0.08 eV per atom and volumes by 2% on average. Its competing phases and elements may have used any of our builds. Put on one zero, their energies agreed within 0.13 meV per atom in nine of ten, but about one magnetic run in fifty ended in another state."}, "notes": ["A learned potential took the relaxation's first steps, and DFT finished it. No distortion of lower symmetry was looked for, except any that an order of spins or orbitals brings, so the crystal may be unstable against one.", "The values with spin–orbit coupling rest on a further run, with no atom moved and the spins started along c. All the others leave it out.", "The hull is built from a list of measured and predicted phases of these elements, in the same method. Most of those were relaxed by a learned potential and then loosely by DFT, which in a few left the potential's cell as it was.", "In our tests the cohesive energies of 22 transition metals missed by 0.4 eV per atom on average, and a compound carries its elements' errors in proportion.", "The states at the Fermi level are averaged over about 0.1 eV.", "A label such as Au1 counts that element's sites, in the structure's order.", "The formation energy is relative to antiferromagnetic δ-Mn (lower in r²SCAN than its usual form) and fcc Au.", "r²SCAN can give a metal moments that are too large, or that the real one lacks, and can choose the wrong order."], "values": {"formation_energy_eV_per_atom": -0.15, "energy_above_hull_meV_per_atom": 16, "cohesive_energy_eV_per_atom": 3.54, "band_gap_eV": 0.0, "states_at_fermi_level_per_eV_per_atom": 0.33, "unenhanced_sommerfeld_coefficient_mJ_per_K2_per_mol_of_atoms": 0.78, "density_g_per_cm3": 16.72, "volume_Å3_per_atom": 17.21, "magnetic_order": "antiferromagnetic", "kind_of_order_is_decided_in_this_method": true, "net_moment_μB_per_formula_unit": 0.0, "formation_energy_with_spin_orbit_eV_per_atom": -0.157, "band_gap_with_spin_orbit_eV": 0.0, "states_at_fermi_level_with_spin_orbit_per_eV_per_atom": 0.34, "dimensions_of_bonding": 3, "is_polar": false, "nearest_neighbours_Å": {"Au–Au": 2.86, "Mn–Au": 2.86}, "neighbours": {"Mn": "12 Au (4 at 2.86 and 8 at 2.88 Å) [cuboctahedron]", "Au1": "8 Au (4 at 2.86 and 4 at 2.88 Å) and 4 Mn at 2.88 Å [cuboctahedron]", "Au2": "2 Mn at 2.86 Å and 10 Au at 2.86 to 3.00 Å [cuboctahedron]", "Au3": "10 Au (6 at 2.88, 2 at 2.96 and 2 at 2.98 Å) and 2 Mn at 2.88 Å [cuboctahedron]"}, "lowest_mixture_of_other_formulas": [{"formula": "MnAu4", "space_group": "I4/m", "share_of_atoms": 0.833, "formation_energy_eV_per_atom": -0.199, "structure_is_from": "the Materials Project"}, {"formula": "Au", "share_of_atoms": 0.167}], "energy_above_that_mixture_meV_per_atom": 16}, "structure": {"cell": {"a": 4.067, "b": 12.459, "c": 4.074}, "sites": [["Mn", "2a", 0, 0, 0], ["Au", "2c", 0.5, 0, 0.5], ["Au", "4i", 0, 0.3383, 0], ["Au", "4j", 0, 0.1638, 0.5]], "relaxed_in": "r²SCAN", "before_relaxation": {"source": "a calculated one from the Alexandria database", "space_group": "Cmmm", "cell": {"a": 4.171, "b": 12.317, "c": 4.112}, "sites": [["Mn", "2a", 0, 0, 0], ["Au", "2c", 0.5, 0, 0.5], ["Au", "4i", 0, 0.3377, 0], ["Au", "4j", 0, 0.1628, 0.5]]}}, "notes_on_the_results": {"notes": ["Another structure of this formula, one from Alexandria in space group Pmmn, lies 2 meV per atom below the crystal, which counts as a tie, and has nearly the same volume."]}, "run_times": {"relaxation_and_ground_state": ["The learned potential PET-OMat, first guess at the structure, which DFT may not use (6 atoms): 11 s on 4 vCPUs (AMD EPYC).", "r²SCAN single point, 6 runs (spin-polarised): from 19 s (6 atoms, 120 k-points) to 55 s (6 atoms, 864 k-points) on 4 vCPUs (Intel Xeon), summing to 3.7 min.", "r²SCAN single point, 3 runs (12 atoms, spin-polarised): from 6 s (144 k-points, light settings) to 55 s (432 k-points) on 16 vCPUs, summing to 82 s.", "r²SCAN relaxation, 3 runs (spin-polarised): from 28 s (6 atoms, 405 k-points, 6 steps) to 54 s (12 atoms, 432 k-points, 5 steps) on 16 vCPUs (Intel Xeon), summing to 2.0 min.", "r²SCAN single point (12 atoms, 432 k-points, spin-polarised): 96 s on 16 vCPUs (Intel Xeon).", "r²SCAN relaxation (12 atoms, 432 k-points, spin-polarised, 7 steps): 14 min on 16 vCPUs (Intel Xeon).", "r²SCAN single point with band energies (12 atoms, 432 k-points, bands at 193 k-points, spin-polarised): 35 s on 16 vCPUs (AMD EPYC).", "r²SCAN single point with density of states (12 atoms, 128 k-points, 1,024-point k-mesh for the density of states, spin-polarised): 36 s on 16 vCPUs (Intel Xeon).", "r²SCAN+SOC single point with density of states (12 atoms, 128 k-points, 1,024-point k-mesh for the density of states): 3.2 min on 16 vCPUs (Intel Xeon).", "Together these used 6.5 vCPU-hours."]}}